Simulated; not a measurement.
{"formula": "BaCr2As2", "space_group": "I4/mmm", "property": "plasma frequency and Fermi velocity", "method": {"name": "r²SCAN", "program": "The DFT code and BoltzTraP2 26.3.1", "known_error": "In our tests on 28 metals, its plasma frequencies missed the measured ones by 13% in the median and were mostly too high, most of all in the magnets Fe and FeSn, at 1.7 and 2.6 times the measured."}, "notes": ["BoltzTraP2 interpolated the bands from 105 irreducible k-points. The sums over the Fermi surface are at 300 K, without spin–orbit coupling. The plasma frequency is Drude's, unscreened. All electrons are taken to have one mean free path λ, which isn't calculated. Correlations that make electrons heavier are left out.", "These are the figures of the magnetic order that is given, and can change much with that order.", "The remaining notes are on the crystal's structure and ground state.", "r²SCAN can give a metal moments that are too large, or that the real one lacks, and can choose the wrong order.", "r²SCAN's large moments on Cr made several metals' volumes over 5% too large in our tests."], "values": {"plasma_frequency_eV": 3.07, "rms_fermi_velocity_1e5_m_per_s": 3.81, "resistivity_times_mean_free_path_1e-16_ohm_m2": 20.5, "lowest_plasma_frequency_eV": 1.92, "highest_plasma_frequency_eV": 3.5, "resistivity_times_mean_free_path_along_best_axis_1e-16_ohm_m2": 15.4, "resistivity_times_mean_free_path_along_worst_axis_1e-16_ohm_m2": 61.7}, "structure": {"cell": {"a": 4.176, "c": 12.955}, "sites": [["Ba", "2a", 0, 0, 0], ["Cr", "4d", 0, 0.5, 0.25], ["As", "4e", 0, 0, 0.3596]], "relaxed_in": "r²SCAN", "starting_structure": "a calculated one from the Materials Project"}, "ground_state": {"method": "r²SCAN", "program": "dft", "energy_above_hull_meV_per_atom": 0, "magnetic_order": "antiferromagnetic"}, "notes_on_the_results": {"notes": ["The plasma frequency is 3.50 eV in the ab plane and 1.92 along c, with a root mean square of 3.07.", "The resistivity times λ is 15.4 × 10⁻¹⁶ Ω m² in the ab plane and 61.7 along c, with a harmonic mean of 20.5."]}, "run_times": {"this_property": ["r²SCAN single point with band energies, 3 runs (10 atoms, 392 k-points, spin-polarised): from 17 s (bands at 45 k-points) to 54 s (bands at 320 k-points) on 16 vCPUs, summing to 89 s.", "BoltzTraP2, band interpolation and Boltzmann transport, 2 runs (10 atoms, 12 bands): 3 s (105 irreducible k-points) and 4 s (45 irreducible k-points) on 4 vCPUs (Intel Xeon).", "Together these used 24 vCPU-minutes."]}}